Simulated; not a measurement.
{"formula": "SrPd2Ga2", "space_group": "P4/nmm", "property": "optical response and colour of a metal", "method": {"name": "r²SCAN", "program": "dft", "known_error": "In our tests on 21 metals, its reflectance near 633 nm missed the measured one by 4 percentage points in the median, but by 19 to 28 in copper, TiN and AuAl₂, and in an earlier test by 38 in VN."}, "notes": ["The spectrum is that of independent particles, without local fields or spin–orbit coupling. The free electrons' damping isn't calculated, but taken as 0.1 eV. The transitions between bands are smeared by 0.1 eV, and their lifetimes, which would smooth peaks and dips, are left out.", "A reflectance is a flat surface's at normal incidence, and the colour is that of its mirror reflection in daylight. They and ε are means over polarisations. The film is free-standing and has that mean ε, and the sunlight is AM1.5G. The sphere is far smaller than the wavelength, and a value for a range is a mean over photon energy.", "The lowest plasmon is taken as the first energy at which ε₁ rises through zero with an ε₂ under 2, or under 5 if that zero is sharp. The strongest peak of energy loss can lie far higher. Over 8 eV ε₁ often grazes zero, so the plasmon can be many eV wide, and another zero could have counted. Its energy hasn't been tested against measurement."], "structure": {"origin_choice": 2, "cell": {"a": 4.464, "c": 10.007}, "sites": [["Sr", "2c", 0.25, 0.25, 0.2458], ["Pd", "2a", 0.75, 0.25, 0], ["Pd", "2c", 0.25, 0.25, 0.6269], ["Ga", "2b", 0.75, 0.25, 0.5], ["Ga", "2c", 0.25, 0.25, 0.8804]], "relaxed_in": "r²SCAN", "starting_structure": "a calculated one from the Alexandria database"}, "values": {"unscreened_plasma_energy_of_free_electrons_eV": 5.0, "least_unscreened_plasma_energy_over_polarisations_eV": 3.56, "polarisation_of_plasmon_and_onset": "across c", "lowest_plasmon_eV": 11.64, "interband_onset_eV": null, "reflectance_percent": {"450 nm": 57, "550 nm": 70, "633 nm": 75, "650 nm": 76}, "permittivity_at_633_nm": {"ε1": -13, "ε2": 9.5}, "interband_ε2": {"0.5 eV": 95, "0.75 eV": 64, "1 eV": 34, "1.25 eV": 25, "1.5 eV": 20, "2 eV": 8.9, "3 eV": 5.0, "5 eV": 4.3}, "plasmonic_quality_−ε1/ε2_at_633_nm": 1.4, "colour_CIELAB": {"L*": 87, "a*": -2, "b*": 11, "C*": 12}, "sunlight_absorbed_by_an_opaque_piece_percent": 27, "daylight_through_a_10_nm_film_percent": 41, "width_of_hyperbolic_range_eV": 0.0, "absorption_of_a_small_sphere_in_water_um2_per_um3": {"400 to 700 nm": 35, "700 to 1350 nm": 3.6}, "mean_interband_ε2_from_800_to_2500_nm": 44}, "ground_state": {"method": "r²SCAN", "program": "dft", "energy_above_hull_meV_per_atom": 19, "magnetic_order": "none"}, "notes_on_the_results": {"notes": ["The free electrons' plasma energy is 5.00 eV (5.6 across c and 3.6 along c). The plasmon is given for light polarised across c, where the crystal conducts best. That polarisation's ε₁ first rises through zero at 4.68 eV, but with an ε₂ of 3.8 that is too damped to count as a plasmon. With such a loss a zero counts only if its width is under a fifth of its energy, and this one's width is 2.67 eV. The lowest zero that is sharp, or has little loss, is the plasmon at 11.64 eV.", "For light polarised across c, the ε₂ of the transitions between bands is already over 1 at 0.3 eV, the lowest energy that is looked at, so no onset is given. A clear window, in which it stays under 1 just above the plasmon, is looked for only where the plasmon lies under 5 eV.", "Between 0.5 and 5 eV, a small sphere of it in water absorbs with its most prominent peak at 2.84 eV, where its cross-section for each volume is 69 μm² per μm³ and ε is −3.6 + 3.6i for the polarisation that absorbs most. The sphere's plasmon needs ε₁ near −3.5 and a small ε₂.", "From 5.28 eV to 6.59 eV, ε₁ is negative for one polarisation and positive for another, and that is the widest of several such stretches. But to count as hyperbolic it has to be larger in size than ε₂ in both, and no such range is 0.05 eV wide. Within that stretch it comes nearest at 6.04 eV, where ε is 0.46 + 4.1i across c and −0.80 + 3.9i along c."]}, "run_times": {"this_property": ["r²SCAN single point with independent-particle optics (10 atoms, 294 k-points, 147-point k-mesh for the optics, 164 bands, k·p interpolation between the k-points): 88 s on 4 vCPUs (AMD EPYC)."]}}